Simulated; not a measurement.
{"formula": "Na2Ir(OH)6", "space_group": "P-1", "property": "band gap and magnetic moments under pressure", "method": {"name": "r²SCAN+rVV10, from cells of slightly less and more volume with the shape and atoms relaxed, at 0 K", "program": "The DFT code (and the DFT code for the ground state's spin–orbit coupling)", "known_error": "In our tests of r²SCAN on nine mostly stiff crystals without moments, the gap's dE/d ln V was on average 1.0 eV from the measured one and its dE/dP 7 meV per GPa, though a soft crystal's error per GPa can be many times that, and those tests say nothing of a magnet's slopes."}, "notes": ["Its molecules, chains or layers are only weakly bound to one another, so the modulus, and any slope per GPa, is rough.", "The slopes leave out spin–orbit coupling, which can change them.", "The remaining notes are on the crystal's structure and ground state.", "Without a U, the gap in r²SCAN+rVV10 of a compound with moments on an open d shell can be several times too narrow.", "The magnetic orders were compared without spin–orbit coupling, which is strong on Ir, and can change which is lowest.", "r²SCAN+rVV10 can choose the wrong magnetic order, or give one to a crystal that really has none."], "caution": "Some of these results are doubtful; see the notes after them.", "structure": {"cell": {"a": 5.643, "b": 5.706, "c": 5.725, "alpha": 60.53, "beta": 61.25, "gamma": 60.99}, "sites": [["Na", "2i", 0.3362, 0.3307, 0.3349], ["Ir", "1a", 0, 0, 0], ["O", "2i", 0.0915, 0.3632, 0.7871], ["O", "2i", 0.2076, 0.9185, 0.6259], ["O", "2i", 0.3733, 0.7912, 0.0753], ["H", "2i", 0.1078, 0.8244, 0.6208], ["H", "2i", 0.1738, 0.3811, 0.8895], ["H", "2i", 0.3749, 0.8598, 0.1991]], "relaxed_in": "r²SCAN+rVV10", "starting_structure": "a calculated one from the Open Quantum Materials Database"}, "values": {"gap_slope_with_pressure_meV_per_GPa": -21.4, "gap_slope_with_log_volume_eV": 0.79, "least_direct_gap_slope_with_log_volume_eV": 0.55, "log_moment_slope_with_log_volume": 0.07, "hydrostatic_bulk_modulus_GPa": 36.8}, "ground_state": {"method": "r²SCAN+rVV10", "program": "The DFT code, and the DFT code for spin–orbit coupling, in r²SCAN's locally collinear form", "energy_above_hull_meV_per_atom": 21, "band_gap_eV": 0.58, "band_gap_with_spin_orbit_eV": 0.71, "magnetic_order": "antiferromagnetic"}, "notes_on_the_results": {"notes": ["With 2% less and more volume (steps of 0.02 in ln V), and the shape and atoms relaxed, in the same magnetic order, the pressure changes by +0.78 and −0.69 GPa, which is a bulk modulus of 36.8 GPa. Each 1% of volume changes a by 0.31%, b by 0.42% and c by 0.43%, and the angles too.", "The r²SCAN+rVV10 gap changes by −16 meV when squeezed and by +16 meV when stretched, so dE/d ln V is 0.79 eV and dE/dP is −21.4 meV per GPa.", "The least direct gap changes by −11 meV when squeezed and by +11 meV when stretched, so its dE/d ln V is 0.55 eV and its dE/dP is −15.0 meV per GPa.", "The integral of the spin density's size, which is 0.07 μB per atom, changes by −0.15% when squeezed and by +0.13% when stretched, so d ln m/d ln V is 0.07.", "A slope of under 1 eV in the volume is within the method's error, so even its sign is unsure.", "The remaining notes are on the crystal's structure and ground state.", "The crystal's relaxation began in space group R-3 with 15 atoms in the primitive cell, and didn't keep that symmetry.", "Spin–orbit coupling takes the ground state's largest spin moment from 0.50 to 0.34 μB.", "The two runs' gaps are 0.74 eV with the coupling and 0.60 eV without it, and the gap that is given adds that change to the ground state's own. The spins' common axis was held where it started, and another may be lower in energy.", "With spin–orbit coupling, Ir's spin density can point many ways within each atom, and r²SCAN has no unique form for that. The run with it takes the locally collinear form, which follows the spin's direction at each point. The gap and Ir's spin can depend strongly on that choice, and on the code. The projected form, which is the DFT code's default and takes only the spin along one axis, tends to give narrower gaps, and the multicollinear form wider ones. None is known to be the most accurate."]}, "run_times": {"this_property": ["r²SCAN+rVV10 relaxation in a fixed cell, 11 runs (30 atoms, 150 k-points, spin-polarised): from 22 s (1 step) to 88 s (8 steps) on 16 vCPUs (AMD EPYC), summing to 10 min.", "r²SCAN+rVV10 single point with band energies, 3 runs (30 atoms, 150 k-points, bands at 83 k-points, spin-polarised): 25 to 30 s each on 16 vCPUs (AMD EPYC), summing to 85 s.", "Together these used 3.1 vCPU-hours."]}}